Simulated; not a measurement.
{"formula": "La3TaO7", "space_group": "Cmcm", "property": "dielectric response", "method": {"name": "r²SCAN perturbation theory, at 0 K", "program": "dft", "known_error": "In our tests against measurements, in r²SCAN, electronic permittivities under 5, in transition metals' compounds, were typically 10% off (4 crystals), and static ones over 40 were from 6 to 130% too high, the largest worst (8, mostly measured at room temperature)."}, "notes": ["The indices and the reflectance, at normal incidence, hold well below the gap and above the vibrations, and the polarisability is by Clausius and Mossotti's relation. A single permittivity is a mean over directions, and the single index and the reflectance follow from the mean electronic permittivity. The principal indices are listed lowest first, and the birefringence is their spread.", "Tensors have x along a and y in the plane of a and b, and a Born tensor is that of the atom at its site's listed position, with a row for each direction of the field. An element's sites are numbered in the structure's order.", "The listed frequencies are harmonic, at Γ and transverse, with each degenerate set given once, and a negative one is imaginary. Stability away from Γ wasn't calculated.", "The values leave out spin–orbit coupling.", "The remaining notes are on the crystal's structure and ground state.", "A crystal with this formula and space group has been made, but this one began from another, predicted structure, and needn't have the same arrangement of atoms.", "In a wide-gap oxide of Ti, V, Nb, Ta, Mo or W, the gap in r²SCAN is typically 0 to 15% below the measured edge of absorption, by our tests."], "caution": "Some of these results are doubtful; see the notes after them.", "values": {"static_permittivity": 63.7, "electronic_permittivity": 4.42, "ionic_permittivity": 59.3, "refractive_index": 2.1, "principal_refractive_indices": [2.097, 2.1, 2.111], "birefringence": 0.015, "reflectance_below_the_gap": 0.126, "electronic_polarisability_Å3_per_formula_unit": 21.3, "static_permittivity_tensor": [[122, 0, 0], [0, 26.7, 0], [0, 0, 42.0]], "electronic_permittivity_tensor": [[4.41, 0, 0], [0, 4.46, 0], [0, 0, 4.4]], "born_charges_e": [{"site": "La1", "mean": 4.11, "tensor": [[3.89, 0, 0], [0, 3.72, 0.05], [0, 0.01, 4.72]]}, {"site": "La2", "mean": 4.23, "tensor": [[4.05, 0.15, 0], [0.38, 4.6, 0], [0, 0, 4.04]]}, {"site": "Ta", "mean": 7.03, "tensor": [[7.39, 0, 0], [0, 6.75, -0.46], [0, -1.08, 6.96]]}, {"site": "O1", "mean": -2.82, "tensor": [[-2.91, 0, 0], [0, -2.99, 0], [0, 0, -2.56]]}, {"site": "O2", "mean": -2.88, "tensor": [[-1.56, 0, 0], [0, -1.97, 0], [0, 0, -5.11]]}, {"site": "O3", "mean": -2.79, "tensor": [[-3.08, 0, 0], [0, -2.62, 0], [0, 0, -2.66]]}, {"site": "O4", "mean": -2.78, "tensor": [[-2.96, 1.17, -0.17], [1.16, -3.02, 0.19], [-0.24, 0.26, -2.36]]}], "infrared_active_frequencies_cm-1": [31, 64, 80, 93, 102, 127, 133, 142, 157, 180, 189, 199, 210, 241, 249, 250, 266, 270, 291, 299, 317, 320, 379, 401, 424, 426, 443, 533, 543, 566], "permittivity_that_each_adds": [27.7, 4.79, 0.03, 7.87, 0.32, 0.02, 0.59, 0.05, 3.31, 0.07, 0.0, 2.79, 0.31, 3.97, 0.5, 0.14, 0.16, 2.4, 0.16, 0.92, 1.44, 0.65, 0.24, 0.06, 0.12, 0.16, 0.13, 0.13, 0.12, 0.09], "other_optical_frequencies_cm-1": [-11, 75, 83, 118, 122, 127, 135, 166, 174, 181, 185, 215, 227, 263, 295, 298, 300, 346, 353, 353, 364, 367, 406, 422, 447, 457, 479, 504, 546, 584, 632, 725, 815], "highest_polar_longitudinal_frequency_cm-1": 650}, "structure": {"cell": {"a": 7.731, "b": 11.073, "c": 7.825}, "sites": [["La", "4a", 0, 0, 0], ["La", "8g", 0.2345, 0.2661, 0.25], ["Ta", "4b", 0, 0.5, 0], ["O", "4c", 0, 0.1333, 0.25], ["O", "4c", 0, 0.4513, 0.25], ["O", "4c", 0, 0.8715, 0.25], ["O", "16h", 0.1884, 0.3789, 0.5264]], "relaxed_in": "r²SCAN", "starting_structure": "a guess, made by putting other elements into another crystal's structure, and relaxing or resizing it with learned potentials"}, "ground_state": {"method": "r²SCAN", "program": "dft", "energy_above_hull_meV_per_atom": 6, "magnetic_order": "none"}, "notes_on_the_results": {"notes": ["Of the 59.3 that the ions add to the mean permittivity, 27.7 comes from the vibration at 31 cm⁻¹ (kinetic energy 83% La and 11% O), 7.87 from that at 93 cm⁻¹ (75% La and 23% O) and 4.79 from that at 64 cm⁻¹ (72% Ta and 24% La).", "The lowest optical vibration's kinetic energy is 90% La and 10% O, and the highest one's 100% O.", "The lowest frequency is too near zero to tell whether the crystal would distort, since for such a vibration a real one under 20 cm⁻¹ can't be told from an imaginary one.", "By site, the lowest vibration's kinetic energy is 79% La1, 11% La2 and 10% O4.", "The structure's symmetry forbids piezoelectricity.", "The remaining notes are on the crystal's structure and ground state.", "The crystal lies 6 meV per atom above another structure of this formula, one from the Materials Project in space group Cmcm too but with its atoms arranged differently."]}, "run_times": {"this_property": ["r²SCAN DFPT Γ-point phonons, permittivity and Born charges with their ground state (22 atoms, 36 k-points, further k-points of its own for the field's response): 59 s on 16 vCPUs (AMD EPYC).", "r²SCAN DFPT Γ-point phonons with their ground state (22 atoms, 128 k-points): 2.1 min on 16 vCPUs (AMD EPYC).", "Together these used 49 vCPU-minutes."]}}